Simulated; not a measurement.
{"formula": "Pd5Ga6", "space_group": "Immm", "property": "optical response and colour of a metal", "method": {"name": "r²SCAN", "program": "dft", "known_error": "In our tests on 21 metals, its reflectance near 633 nm missed the measured one by 4 percentage points in the median, but by 19 to 28 in copper, TiN and AuAl₂, and in an earlier test by 38 in VN."}, "notes": ["The spectrum is that of independent particles, without local fields or spin–orbit coupling. The free electrons' damping isn't calculated, but taken as 0.1 eV. The transitions between bands are smeared by 0.1 eV, and their lifetimes, which would smooth peaks and dips, are left out.", "A reflectance is a flat surface's at normal incidence, and the colour is that of its mirror reflection in daylight. They and ε are means over polarisations. The film is free-standing and has that mean ε, and the sunlight is AM1.5G. The sphere is far smaller than the wavelength, and a value for a range is a mean over photon energy.", "The lowest plasmon is taken as the first energy at which ε₁ rises through zero with an ε₂ under 2, or under 5 if that zero is sharp. The strongest peak of energy loss can lie far higher. Over 8 eV ε₁ often grazes zero, so the plasmon can be many eV wide, and another zero could have counted. Its energy hasn't been tested against measurement."], "structure": {"cell": {"a": 4.271, "b": 6.219, "c": 12.662}, "sites": [["Pd", "2a", 0, 0, 0], ["Pd", "4i", 0, 0, 0.3284], ["Pd", "4j", 0.5, 0, 0.1669], ["Ga", "4h", 0, 0.2278, 0.5], ["Ga", "8l", 0, 0.2609, 0.1585]], "relaxed_in": "r²SCAN", "starting_structure": "a calculated one from the Alexandria database"}, "values": {"unscreened_plasma_energy_of_free_electrons_eV": 4.91, "least_unscreened_plasma_energy_over_polarisations_eV": 4.5, "polarisation_of_plasmon_and_onset": "along b", "lowest_plasmon_eV": 13.47, "interband_onset_eV": null, "reflectance_percent": {"450 nm": 52, "550 nm": 58, "633 nm": 62, "650 nm": 64}, "permittivity_at_633_nm": {"ε1": -8.2, "ε2": 15}, "interband_ε2": {"0.5 eV": 94, "0.75 eV": 72, "1 eV": 43, "1.25 eV": 29, "1.5 eV": 22, "2 eV": 15, "3 eV": 10, "5 eV": 7.4}, "plasmonic_quality_−ε1/ε2_at_633_nm": 0.54, "colour_CIELAB": {"L*": 81, "a*": 0, "b*": 6, "C*": 6}, "sunlight_absorbed_by_an_opaque_piece_percent": 34, "daylight_through_a_10_nm_film_percent": 29, "width_of_hyperbolic_range_eV": 0.0, "absorption_of_a_small_sphere_in_water_um2_per_um3": {"400 to 700 nm": 21, "700 to 1350 nm": 4.3}, "mean_interband_ε2_from_800_to_2500_nm": 48}, "ground_state": {"method": "r²SCAN", "program": "dft", "energy_above_hull_meV_per_atom": 73, "magnetic_order": "none"}, "notes_on_the_results": {"notes": ["The free electrons' plasma energy is 4.91 eV (4.9 along a, 5.3 along b and 4.5 along c). The plasmon is given for light polarised along b, where the crystal conducts best. That polarisation's ε₁ first rises through zero at 4.49 eV, but with an ε₂ of 6.8 that is too damped to count as a plasmon. The lowest zero that is sharp, or has little loss, is the plasmon at 13.47 eV.", "Up to 8 eV, the mean ε₂ of the transitions between bands has a local peak of 8.1 at 5.5 eV. For light polarised along b, the ε₂ of the transitions between bands is already over 1 at 0.3 eV, the lowest energy that is looked at, so no onset is given. A clear window, in which it stays under 1 just above the plasmon, is looked for only where the plasmon lies under 5 eV.", "At 633 nm, depending on the polarisation, it reflects 62% along a, 64% along b and 61% along c, a contrast of 2 points by the unrounded values.", "Between 0.5 and 5 eV, a small sphere of it in water absorbs with its most prominent peak at 4.12 eV, where its cross-section for each volume is 56 μm² per μm³ and ε is −0.70 + 6.4i for the polarisation that absorbs most. The sphere's plasmon needs ε₁ near −3.5 and a small ε₂.", "From 4.19 eV to 4.49 eV, ε₁ is negative for one polarisation and positive for another. But to count as hyperbolic it has to be larger in size than ε₂ in both, and no such range is 0.05 eV wide. Within that stretch it comes nearest at 4.25 eV, where ε is 0.33 + 6.0i along a, −0.38 + 6.9i along b and −0.12 + 6.2i along c."]}, "run_times": {"this_property": ["r²SCAN single point with independent-particle optics (11 atoms, 360 k-points, 180-point k-mesh for the optics, 163 bands, k·p interpolation between the k-points): 3.7 min on 4 vCPUs (Intel Xeon)."]}}